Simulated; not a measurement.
{"formula": "C12H30IN6NaO6", "space_group": "R-3", "property": "spin–orbit splittings at the band edges", "method": {"name": "r²SCAN with spin–orbit coupling", "program": "dft", "known_error": "In our tests on 11 semiconductors with no atom heavier than tellurium, r²SCAN's split-off energies were typically 5% under the measured ones (in Carrier and Wei, arXiv:cond-mat/0403409), while its gaps are usually too narrow, and its spin splittings have had only one test against measurement (Sakano et al., arXiv:1205.3005)."}, "notes": ["The bands, and so the gap, were made self-consistent with spin–orbit coupling, with no atom moved.", "The crystal has an inversion, which with time reversal keeps every level twofold, so no band's spins are split.", "The remaining notes are on the crystal's structure and ground state.", "In a crystal of molecules, the gap in r²SCAN+rVV10 was typically 35 to 45% narrower than by G₀W₀ in our tests.", "With spin–orbit coupling a gap in r²SCAN+rVV10 is usually too narrow, so it needn't be nearer the real one than the gap without."], "values": {"r²SCAN_gap_without_the_coupling_eV": 4.22, "r²SCAN_gap_with_the_coupling_eV": 4.02, "valence_top_at": "Γ", "conduction_bottom_at": "Γ", "valence_spin_splitting_meV": 0, "valence_spin_splitting_coefficient_α_eV_Å": 0, "conduction_spin_splitting_meV": 0, "conduction_spin_splitting_coefficient_α_eV_Å": 0}, "structure": {"cell": {"a": 10.838, "c": 14.215}, "sites": [["Na", "3a", 0, 0, 0], ["C", "18f", 0.0266, 0.1457, 0.2431], ["C", "18f", 0.0273, 0.148, 0.7875], ["O", "18f", 0.0321, 0.1735, 0.8859], ["N", "18f", 0.0474, 0.2831, 0.2108], ["H", "18f", 0.0324, 0.5608, 0.0958], ["H", "18f", 0.0252, 0.1448, 0.3203], ["H", "18f", 0.0353, 0.2673, 0.8923], ["H", "18f", 0.0458, 0.245, 0.7506], ["H", "18f", 0.0454, 0.4431, 0.8067], ["I", "3b", 0, 0, 0.5]], "relaxed_in": "r²SCAN+rVV10", "starting_structure": "a measured one from the Crystallography Open Database"}, "ground_state": {"method": "r²SCAN+rVV10", "program": "dft", "energy_above_hull_meV_per_atom": 134, "magnetic_order": "none"}, "notes_on_the_results": {"notes": ["Without the coupling, the valence edge at Γ has three levels within 164 meV. With it, the second pair of levels there lies 122 meV lower than the first, and the third 697 meV lower. The closest fit to one threefold level has a split-off energy of 622 meV. That doesn't count as a value, since without the coupling another level lies 383 meV lower, and the coupling here may be strong enough to mingle the two.", "Without the coupling, the conduction edge isn't a threefold level that lies clear of the other bands, so it gets no split-off energy."]}, "run_times": {"this_property": ["r²SCAN single point, 2 runs (56 atoms): 5 s (3×3×3 k-mesh) and 7 s (100 k-points) on 16 vCPUs (AMD EPYC).", "r²SCAN single point with band energies, 2 runs (56 atoms, 3×3×3 k-mesh): 4 s (bands at 3 k-points) and 11 s (bands at 34 k-points) on 16 vCPUs.", "r²SCAN+SOC single point with band energies (56 atoms, 3×3×3 k-mesh, with a search for the band edges over many further k-points): 10 s on 16 vCPUs (AMD EPYC).", "Together these used 9.9 vCPU-minutes."]}}